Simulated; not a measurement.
{"formula": "Mn2RhSe4", "space_group": "Cm", "property": "magnetic ground state among collinear orders", "method": {"name": "r²SCAN", "program": "dft", "known_error": "On metals of V to Ni other than oxides and halides in our tests, it told rightly whether a magnet has a net moment or is an antiferromagnet in 82 of 96, made strong magnets' net moments 14% too large on average, and gave moments to 13 of 22 that have no magnetic order. Its competing phases and elements may have used one too. Put on one zero, their energies agreed within 0.13 meV per atom in nine of ten, but about one magnetic run in fifty ended in another state."}, "notes": ["The moments are spins alone, and a site's is that within a sphere whose radius is about 0.4 of its atom's shortest bond.", "A label such as Mn1 counts that element's sites, in the structure's order.", "Plain r²SCAN's moments in the antiferromagnetic metals that we tested were about right where the measured ones are large, but 1 to 2 μB too high where those are about 2 μB or less. Plain r²SCAN also gives moments, small or large, to many metals that have no magnetic order.", "Without a U, r²SCAN can turn an insulating sulfide or selenide with moments into a metal, as r²SCAN did GaV₄S₈ in our tests, though most such metals had no gap in HSE06 either."], "caution": "Some of these results are doubtful; see the notes after them.", "values": {"magnetic_order": "antiferromagnetic", "kind_of_order_is_decided_in_this_method": true, "net_moment_μB_per_formula_unit": 0.0, "site_moments_μB": {"Mn1": [3.86, -3.86], "Mn2": [4.13, -4.13]}, "list_of_orders": [{"order": "the ground state's order (spins opposed in all of the Mn1–Mn2 pairs at 3.07 Å, all of the Mn1–Mn1 pairs at 3.73 Å, half of the Mn1–Mn2 pairs at 4.60 Å and all of the Mn1–Mn1 pairs at 6.45 Å)", "energy_meV_per_magnetic_atom": -28}, {"order": "spins opposed in all of the Mn1–Mn2 pairs at 3.07 Å, all of the Mn1–Mn1 pairs at 3.73 Å, half of the Mn1–Mn2 pairs at 4.60 Å and none of the Mn1–Mn1 pairs at 6.45 Å", "energy_meV_per_magnetic_atom": -23}, {"order": "spins opposed in all of the Mn1–Mn2 pairs at 3.07 Å, none of the Mn1–Mn1 pairs at 3.73 Å, none of the Mn1–Mn2 pairs at 4.60 Å and none of the Mn1–Mn1 pairs at 6.45 Å", "energy_meV_per_magnetic_atom": -3.2}, {"order": "parallel spins", "energy_meV_per_magnetic_atom": 0}]}, "structure": {"cell": {"a": 13.415, "b": 3.702, "c": 6.446, "beta": 118.46}, "sites": [["Mn", "2a", 0, 0, 0], ["Mn", "2a", 0.2555, 0, 0.2825], ["Rh", "2a", 0.5129, 0, 0.5495], ["Se", "2a", 0.1311, 0, 0.8099], ["Se", "2a", 0.3842, 0, 0.731], ["Se", "2a", 0.6193, 0, 0.3087], ["Se", "2a", 0.894, 0, 0.2593]], "relaxed_in": "r²SCAN", "starting_structure": "a calculated one from the Open Quantum Materials Database"}, "ground_state": {"method": "r²SCAN", "program": "dft", "energy_above_hull_meV_per_atom": 67}, "notes_on_the_results": {"notes": ["By their coarse meshes of k-points, the list's energies can be several meV off.", "Spins are opposed in all of the Mn1–Mn2 pairs at 3.02 Å and in all of the Mn1–Mn1 pairs at 3.70 Å. The spins form (111) layers 1.3 to 1.5 Å apart, two up and two down.", "This is the lowest state found from 12 collinear starts. The list's distances and energies, per Mn, are from rougher runs with fewer k-points, on the structure relaxed from parallel spins. With the two compared states relaxed and with the full k-points, this state lies 35 meV per Mn below parallel spins. The list leaves out further states, from +2.0 up.", "In its magnetic order, a distortion strains the crystal by up to 0.5% and shifts atoms by up to 0.03 Å, which is averaged out in the structure that is given. Before that averaging, Mn2 has 6 Se at 2.57 to 2.71 Å; Mn1 has 6 Se at 2.49 to 2.66 Å."]}}